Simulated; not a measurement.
{"formula": "CoO", "space_group": "P6_3mc", "property": "band gap and magnetic moments under pressure", "method": {"name": "r²SCAN+U (U = 2.3 eV on Co), from cells of slightly less and more volume with the shape and atoms relaxed, at 0 K", "program": "dft", "known_error": "In our tests of r²SCAN on nine mostly stiff crystals without moments, the gap's dE/d ln V was on average 1.0 eV from the measured one and its dE/dP 7 meV per GPa, though a soft crystal's error per GPa can be many times that, and those tests say nothing of a magnet's slopes."}, "notes": ["The remaining notes are on the crystal's structure and ground state.", "A non-collinear magnetic order, of which none was calculated, may be lower.", "In our tests on oxides, the gap in r²SCAN with a U missed measured ones by 0.5 eV on average, and was about as often too wide as too narrow.", "r²SCAN+U can choose the wrong magnetic order, or give one to a crystal that really has none."], "caution": "Some of these results are doubtful; see the notes after them.", "structure": {"cell": {"a": 3.246, "c": 5.233}, "sites": [["Co", "2b", "1/3", "2/3", 0], ["O", "2b", "1/3", "2/3", 0.3799]], "relaxed_in": "r²SCAN+U (U = 2.3 eV on Co)", "starting_structure": "a calculated one from the Materials Project"}, "values": {"gap_slope_with_pressure_meV_per_GPa": 0.8, "gap_slope_with_log_volume_eV": -0.12, "least_direct_gap_slope_with_log_volume_eV": -0.12, "log_moment_slope_with_log_volume": 0.18, "hydrostatic_bulk_modulus_GPa": 144}, "measured": ["Measured on CoO (Fm-3m): bulk modulus 180 GPa.", "Measured on CoO (Fm-3m): bulk modulus 185 GPa (polycrystal, 298 K).", "Measured on CoO (rock salt, Fm-3m): bulk modulus 183.9 GPa (single crystal, 303 K, adiabatic, Hill average, ultrasonic pulse)."], "ground_state": {"method": "r²SCAN+U", "program": "dft", "energy_above_hull_meV_per_atom": 0, "band_gap_eV": 1.33, "magnetic_order": "antiferromagnetic"}, "notes_on_the_results": {"notes": ["With 2% less and more volume (steps of 0.02 in ln V), and the shape and atoms relaxed, in the same magnetic order, the pressure changes by +3.01 and −2.77 GPa, which is a bulk modulus of 144 GPa. Each 1% of volume changes a by 0.35% and c by 0.30%.", "The r²SCAN+U gap changes by +3 meV when squeezed and by −2 meV when stretched, so dE/d ln V is −0.12 eV and dE/dP is 0.8 meV per GPa.", "The gap stays direct, so the least direct gap has nearly the same slope.", "The integral of the spin density's size, which is 1.38 μB per atom, changes by −0.38% when squeezed and by +0.36% when stretched, so d ln m/d ln V is 0.18.", "A slope of under 1 eV in the volume is within the method's error, so even its sign is unsure.", "The remaining notes are on the crystal's structure and ground state.", "The lowest calculated mixture of competing phases rests on the fitted energy of Co, with which that metal's compounds are usually off by 0.1 eV for each of its atoms, and seldom by over 0.3. Alloys and other metal-rich compounds of Co are left out in r²SCAN+U, and one of them might lower the mixture."]}, "run_times": {"this_property": ["r²SCAN+U relaxation in a fixed cell, 6 runs (16 atoms, 200 k-points, spin-polarised): from 18 s (1 step) to 41 s (4 steps) on 16 vCPUs (AMD EPYC), summing to 2.9 min.", "r²SCAN+U single point with band energies, 3 runs (16 atoms, 200 k-points, bands at 42 k-points, spin-polarised): 22 to 30 s each on 16 vCPUs (AMD EPYC), summing to 75 s.", "Together these used 66 vCPU-minutes."]}}